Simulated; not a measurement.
{"formula": "La3O2Se2", "space_group": "C2/m", "property": "orbital make-up of the electronic states", "method": {"name": "r²SCAN, with Löwdin's projections of the states", "program": "our DFT code", "known_error": "In our tests on 61 crystals, our DFT code and VASP agreed within 0.05 eV on a centre and 1 point on a share nine times in ten, but another choice of orbitals often changes a share by 10 to 60% of itself, and typically moves a centre by 0.1 eV, or by 0.3 for an early metal's d and 0.7 for a metal's p."}, "notes": ["Our DFT code projects the states on free atoms' orbitals, made orthogonal by Löwdin's method, and our own script averages over energy, so counts and shares are approximate.", "A shell's centre is the mean energy of the middle 80% of its filled states, over all its element's atoms, and its marks are the means around their 10% and 90% points. Its count includes its share of the bonds, so a formally empty shell has one too.", "What a shell has below the lowest energy that is counted, as in the 2s bands of N, O and F, is left out, so its count can be short.", "Energies are from the Fermi level, and states are counted down to −12 eV. A shell may have gaps between its marks, so its centre is a mean and needn't be a level. Weight in a distant band can pull a mark far out, and the centre too.", "Densities of states are of both spins, and are converged to about 5%, except beside narrow peaks and in dips. Those at the Fermi level are averaged over about 0.1 eV, so beside a steep edge they take in its tail.", "The rest of the states lies in shells that aren't named, such as most elements' outer s, or in no orbital, as between the atoms. Most metals' empty p shells aren't projected on, so their neighbours' counts and shares take in part of that weight.", "The d shell of La is wide enough to take in part of the neighbours' states, so its weight in the filled states and at the Fermi level can be too high.", "The f shell of La is empty in the free atom, so its count is mixed in from other states, and its weight in the filled states and at the Fermi level depends much on the projection.", "These states are calculated without spin–orbit coupling, which would split Se 4p."], "caution": "The crystal's structure or ground state is in some doubt; see the notes after the results.", "values": {"filled_shells": {"La 5d": {"electrons_per_atom": 1.5, "centre_eV": -4.4, "lower_mark_eV": -5.9, "upper_mark_eV": -0.3}, "La 4f": {"electrons_per_atom": 0.2, "centre_eV": -3.94, "lower_mark_eV": -5.6, "upper_mark_eV": -0.6}, "O 2p": {"electrons_per_atom": 4.7, "centre_eV": -5.25, "lower_mark_eV": -5.9, "upper_mark_eV": -4.1}, "Se 4p": {"electrons_per_atom": 4.6, "centre_eV": -4.03, "lower_mark_eV": -5.2, "upper_mark_eV": -3.2}}, "states_at_the_fermi_level_per_eV_per_atom": 0.3, "mean_states_per_eV_per_atom_in_ranges_from_the_fermi_level": {"−1.5 to 0 eV": 0.095, "−0.3 to 0 eV": 0.35, "0 to 0.3 eV": 0.38, "0 to 1.5 eV": 0.95}, "shares_at_the_fermi_level_percent": {"La 5d": 74, "La 4f": 13, "O 2p": 3, "Se 4p": 3, "the rest": 8}, "states_at_the_fermi_level_per_eV_per_atom_of_its_element": {"La 5d": 0.51, "La 4f": 0.087, "O 2p": 0.033, "Se 4p": 0.028}}, "structure": {"cell": {"a": 15.755, "b": 4.053, "c": 11.921, "beta": 121.74}, "sites": [["La", "4i", 0.0941, 0, 0.1686], ["La", "4i", 0.1326, 0, 0.7831], ["La", "4i", 0.401, 0, 0.5415], ["O", "4i", 0.0433, 0, 0.3211], ["O", "4i", 0.4226, 0, 0.3538], ["Se", "4i", 0.2568, 0, 0.6502], ["Se", "4i", 0.3931, 0, 0.0304]], "relaxed_in": "r²SCAN", "starting_structure": "a calculated one from the Alexandria database"}, "ground_state": {"method": "r²SCAN", "program": "our DFT code", "energy_above_hull_meV_per_atom": 88, "magnetic_order": "ferromagnetic", "kind_of_order_is_decided_in_this_method": false}, "notes_on_the_results": {"notes": ["Within 1.5 eV of the Fermi level the density of states, per eV and atom and averaged over about 0.1 eV, is highest (4.38) at the upper end of that range. Unaveraged, it is under 0.002, as in a gap or a very light band, from about −2.88 to −0.98 eV.", "The remaining notes are on the crystal's structure and ground state.", "The magnetic order is undecided, since a rougher run with opposed spins, which are slight within the atomic spheres, ended near or below parallel spins and wasn't followed up. DFT often gives a metal weak moments that the real one lacks, so this one's may not be real."]}, "run_times": {"this_property": ["Our DFT code, r²SCAN single point with density of states (14 atoms, 9×9×9 k-mesh, 17×17×17 k-mesh for the density of states, spin-polarised): 14 min on 16 vCPUs (Intel Xeon)."]}}